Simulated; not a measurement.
{"formula": "Rb3Pb2NpS6", "space_group": "C2/m", "property": "relaxed structure and formation energy", "method": {"name": "r²SCAN+rVV10", "program": "dft", "known_error": "On compounds of Pa to Cm in our tests, with or without rVV10, it missed over 50 measured formation enthalpies by 0.07 to 0.08 eV per atom and 147 volumes by 2.2% on average."}, "notes": ["A learned potential took the relaxation's first steps, and DFT finished it. No distortion of lower symmetry was looked for, except any that an order of spins or orbitals brings, so the crystal may be unstable against one.", "The values with spin–orbit coupling rest on a further run, with no atom moved and the spins started along c. All the others leave it out. With Pa to Cm we haven't tested the coupling's effect on the formation energy against measurement, and it can differ much between functionals and between programs.", "The hull is built from a list of measured and predicted phases of these elements, in the same method. Most of those were relaxed by a learned potential and then loosely by DFT, which in a few left the potential's cell as it was.", "In our tests the cohesive energies of Th to Cm missed by up to 1 eV per atom.", "Without spin–orbit coupling, which lowers free atoms of Tl, Pb, Bi and Po, the cohesive energy is too high.", "A label such as Rb1 counts that element's sites, in the structure's order.", "The formation energy is relative to bcc Rb, fcc Pb, α-Np and orthorhombic S₈.", "Our list of phases has no other structure of this formula, so none was compared.", "A partly filled 5f shell has several states in r²SCAN, and a calculation can end in one that is up to 0.1 eV per atom above the lowest, with another gap and another ranking of the magnetic orders.", "The moments on neptunium are the spins alone, without the orbital moment, which opposes the spin and is usually as large or larger. The real moments on neptunium, and their order, may be quite different, or they may vanish.", "Neptunium has no stable isotope, so this crystal is radioactive.", "With spin–orbit coupling a gap in r²SCAN+rVV10 is usually too narrow, so it needn't be nearer the real one than the gap without.", "r²SCAN+rVV10 can choose the wrong magnetic order, or give one to a crystal that really has none."], "structure": {"cell": {"a": 7.336, "b": 12.614, "c": 7.839, "beta": 107.78}, "sites": [["Rb", "2a", 0, 0, 0], ["Rb", "4g", 0, 0.3226, 0], ["Pb", "4h", 0, 0.1667, 0.5], ["Np", "2d", 0, 0.5, 0.5], ["S", "4i", 0.2681, 0, 0.6996], ["S", "8j", 0.2171, 0.3497, 0.6978]], "relaxed_in": "r²SCAN+rVV10", "before_relaxation": {"source": "a calculated one from the Alexandria database", "space_group": "C2/m", "cell": {"a": 7.395, "b": 12.783, "c": 7.949, "beta": 108.04}, "sites": [["Rb", "2a", 0, 0, 0], ["Rb", "4g", 0, 0.325, 0], ["Pb", "4h", 0, 0.1658, 0.5], ["Np", "2d", 0, 0.5, 0.5], ["S", "4i", 0.2692, 0, 0.6973], ["S", "8j", 0.2144, 0.3506, 0.6953]]}}, "values": {"formation_energy_eV_per_atom": -1.283, "energy_above_hull_meV_per_atom": 0, "cohesive_energy_eV_per_atom": 3.96, "band_gap_eV": 0.8, "gap_is_direct": false, "least_direct_gap_eV": 0.84, "density_g_per_cm3": 5.29, "volume_Å3_per_atom": 28.78, "magnetic_order": "antiferromagnetic", "kind_of_order_is_decided_in_this_method": true, "net_moment_μB_per_formula_unit": 0.0, "formation_energy_with_spin_orbit_eV_per_atom": -1.246, "band_gap_with_spin_orbit_eV": 0.68, "dimensions_of_bonding": 3, "is_polar": false, "nearest_neighbours_Å": {"Np–S": 2.64, "Pb–S": 2.95, "Rb–S": 3.24}, "neighbours": {"Rb1": "6 S (4 at 3.24 and 2 at 3.50 Å) [RbS₆ octahedron, angles 72 to 108°]", "Rb2": "6 S (2 at 3.25, 2 at 3.32 and 2 at 3.41 Å) [RbS₆ octahedron, angles 71 to 104°]", "Pb": "6 S (2 at 2.95, 2 at 2.96 and 2 at 2.98 Å) [PbS₆ octahedron, angles 77 to 98°]", "Np": "6 S (2 at 2.64 and 4 at 2.65 Å) [NpS₆ octahedron]", "S1": "1 Np at 2.64 Å, 2 Pb at 2.98 Å and 3 Rb (2 at 3.32 and 1 at 3.50 Å)", "S2": "1 Np at 2.65 Å, 2 Pb at 2.95 and 2.96 Å and 3 Rb (1 at 3.24, 1 at 3.25 and 1 at 3.41 Å)"}, "lowest_mixture_of_other_formulas": [{"formula": "Rb2NpS3", "space_group": "C2/m", "share_of_atoms": 0.5, "formation_energy_eV_per_atom": -1.73, "structure_is_from": "Alexandria"}, {"formula": "PbS", "space_group": "Fm-3m", "share_of_atoms": 0.25, "formation_energy_eV_per_atom": -0.671, "structure_is_from": "the Materials Project"}, {"formula": "Rb2Pb2S3", "space_group": "C2/c", "share_of_atoms": 0.146, "formation_energy_eV_per_atom": -0.96, "structure_is_from": "OQMD"}, {"formula": "Rb2S3", "space_group": "Cmc2_1", "share_of_atoms": 0.104, "formation_energy_eV_per_atom": -0.976, "structure_is_from": "the Materials Project"}], "energy_above_that_mixture_meV_per_atom": -8}, "notes_on_the_results": {"notes": ["Through its 6 S, Pb shares edges with 3 Pb and 3 Np. Through its 6 S, Np shares edges with 6 Pb. That count leaves out Rb.", "Its gap is called direct or indirect in the zone of the magnetic cell, which is twice as large as the crystal's primitive cell and folds its bands. r²SCAN puts the filled 5f levels of neptunium too high and the empty ones too low, so the real gap may be much wider than r²SCAN's.", "Spin–orbit coupling changes the gap by at most a third, and on average narrows the direct gaps by under a third of the least one, so the bands are taken not to be inverted by it."]}, "run_times": {"relaxation_and_ground_state": ["The learned potential PET-OMat, first guess at the structure, which DFT may not use (12 atoms): 6 s on 4 vCPUs (AMD EPYC).", "r²SCAN+rVV10 single point, 2 runs (12 atoms): 55 s (63 k-points, light settings) and 2.3 min (30 k-points, spin-polarised) on 4 vCPUs (Intel Xeon).", "r²SCAN+rVV10 single point, 11 runs (spin-polarised): from 20 s (24 atoms, 32 k-points, light settings) to 3.1 min (24 atoms, 72 k-points) on 16 vCPUs, summing to 15 min.", "r²SCAN+rVV10 relaxation (12 atoms, 63 k-points, spin-polarised, 11 steps): 2.3 min on 16 vCPUs (AMD EPYC).", "r²SCAN+rVV10 single point with band energies, 3 runs (24 atoms, spin-polarised): from 3.0 min (18 k-points, bands at 12 k-points) to 5.1 min (72 k-points, bands at 14 k-points) on 16 vCPUs (Intel Xeon), summing to 13 min.", "r²SCAN+rVV10+SOC single point with band energies, 2 runs (24 atoms, 18 k-points): 17 min (bands at 12 k-points) and 34 min (with a search for the band edges over many further k-points) on 16 vCPUs.", "Together these used 22 vCPU-hours."]}}